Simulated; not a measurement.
{"formula": "MgRh3Ir2", "space_group": "C2/m", "property": "Mössbauer parameters", "of": {"nucleus": "193Ir"}, "method": {"name": "r²SCAN", "program": "dft", "known_error": "These runs use's own PAW data, which differ from the ground state's."}, "notes": ["Spin–orbit coupling is left out, which can move the gradients at and beside Ir. In our tests it moved some heavy elements' by next to nothing, and Bi's in Bi₂Se₃ by over half.", "Where the asymmetry is near 1, the signs and Vzz's axis say little."], "values": {"sites": {"Ir": {"isomer_shift_mm_per_s": 0.51, "quadrupole_splitting_mm_per_s": -0.68, "Vzz_1e21_V_per_m2": -3.96, "asymmetry": 0.83, "Vzz_axis": "at 57° to its shortest bond (to Rh)"}}}, "structure": {"cell": {"a": 13.345, "b": 2.733, "c": 4.684, "beta": 95.77}, "sites": [["Mg", "2a", 0, 0, 0], ["Rh", "2d", 0, 0.5, 0.5], ["Rh", "4i", 0.3307, 0, 0.1114], ["Ir", "4i", 0.1663, 0, 0.3959]], "relaxed_in": "r²SCAN", "starting_structure": "a calculated one from the Alexandria database"}, "ground_state": {"method": "r²SCAN", "program": "dft", "energy_above_hull_meV_per_atom": 58, "magnetic_order": "none"}, "notes_on_the_results": {"notes": ["The parameters are for atoms at rest. Velocities are for the γ ray of 73 keV. The splitting has the sign of eQVzz, for the ground level's tabulated quadrupole moment Q of +751 mb (Stone, IAEA, INDC(NDS)-0833, 2021).", "By Löwdin's projections in the DFT code, Ir's d orbitals hold 7.90 electrons, and dxy + dx²−y² − (dxz + dyz)/2 − dz² is −0.10, with z along the axis of Vzz. These counts move charge from anions to cations, so they compare only between sites with like neighbours, and to about 0.03 electron. A positive imbalance makes Vzz more positive, but uneven p orbitals, which aren't counted, often outweigh it.", "The isomer shift is against Ir metal, from the density at the nucleus by a straight line that is fitted to the measured shifts of 7 sites. So few sites make the known error itself unsure, and five of them are complex ions, which we calculated in salts of our own choice."]}, "run_times": {"this_property": ["r²SCAN single point with electric field gradients (6 atoms, 4,680 k-points): 59 s on 16 vCPUs (Intel Xeon).", "r²SCAN single point with electric field gradients on a coarser k-mesh as a check (6 atoms, 2,304 k-points): 1.8 min on 4 vCPUs (Intel Xeon).", "r²SCAN single point (6 atoms, 1,120 k-points): 39 s on 4 vCPUs (AMD EPYC).", "Together these used 25 vCPU-minutes."]}}